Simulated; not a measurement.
{"formula": "LiYSn", "space_group": "Pnma", "property": "relaxed structure and formation energy", "method": {"name": "r²SCAN", "program": "dft", "known_error": "On alloys and other crystals with few anions or none in our tests, it missed measured formation enthalpies by 0.05 eV per atom and volumes by 1.5% on average. Its competing phases and elements may have used any of our builds. Put on one zero, their energies agreed within 0.13 meV per atom in nine of ten, but about one magnetic run in fifty ended in another state."}, "notes": ["A learned potential took the relaxation's first steps, and DFT finished it. No distortion of lower symmetry was looked for, except any that an order of spins or orbitals brings, so the crystal may be unstable against one.", "The values with spin–orbit coupling rest on a further run, with no atom moved. All the others leave it out.", "The hull is built from a list of measured and predicted phases of these elements, in the same method. Most of those were relaxed by a learned potential and then loosely by DFT, which in a few left the potential's cell as it was.", "In our tests the cohesive energies of 22 transition metals missed by 0.4 eV per atom on average, and a compound carries its elements' errors in proportion.", "The states at the Fermi level are averaged over about 0.1 eV.", "r²SCAN puts grey tin, the reference for Sn, about 0.1 eV per atom too far below white tin, the metal (against the real difference in Mehl et al., arXiv:2010.07168). So a metal's formation energy can be about 0.1 eV too high for each Sn atom, as our fit to measured intermetallics also finds, with a wide scatter. That changes its energy above the hull only where elemental Sn is a competing phase."], "structure": {"cell": {"a": 7.403, "b": 4.639, "c": 8.113}, "sites": [["Li", "4c", 0.1807, 0.25, 0.079], ["Y", "4c", 0.0036, 0.25, 0.7206], ["Sn", "4c", 0.2665, 0.25, 0.4106]], "relaxed_in": "r²SCAN", "before_relaxation": {"source": "a calculated one from the Alexandria database", "space_group": "Pnma", "cell": {"a": 7.376, "b": 4.668, "c": 8.126}, "sites": [["Li", "4c", 0.1858, 0.25, 0.0797], ["Y", "4c", 0.0029, 0.25, 0.7219], ["Sn", "4c", 0.2676, 0.25, 0.4113]]}}, "values": {"formation_energy_eV_per_atom": -0.773, "energy_above_hull_meV_per_atom": 0, "cohesive_energy_eV_per_atom": 3.76, "band_gap_eV": 0.0, "states_at_fermi_level_per_eV_per_atom": 0.17, "unenhanced_sommerfeld_coefficient_mJ_per_K2_per_mol_of_atoms": 0.4, "density_g_per_cm3": 5.11, "volume_Å3_per_atom": 23.22, "magnetic_order": "none", "formation_energy_with_spin_orbit_eV_per_atom": -0.774, "band_gap_with_spin_orbit_eV": 0.0, "states_at_fermi_level_with_spin_orbit_per_eV_per_atom": 0.17, "dimensions_of_bonding": 3, "is_polar": false, "nearest_neighbours_Å": {"Li–Sn": 2.72, "Li–Y": 3.14}, "neighbours": {"Li": "4 Sn (2 at 2.72, 1 at 2.76 and 1 at 3.07 Å) and 6 Y at 3.14 to 3.49 Å", "Y": "6 Li at 3.14 to 3.49 Å, 6 Sn at 3.18 to 3.47 Å and 2 Y at 3.73 Å", "Sn": "4 Li (2 at 2.72, 1 at 2.76 and 1 at 3.07 Å) and 6 Y at 3.18 to 3.47 Å"}, "shortest_distances_of_other_pairs_Å": {"Li–Li": 3.77}, "lowest_mixture_of_other_formulas": [{"formula": "Li4Y3Sn4", "space_group": "Immm", "share_of_atoms": 0.48, "formation_energy_eV_per_atom": -0.702, "structure_is_from": "OQMD"}, {"formula": "Y5Sn3", "space_group": "P6_3/mcm", "share_of_atoms": 0.324, "formation_energy_eV_per_atom": -0.866, "structure_is_from": "the Materials Project"}, {"formula": "Li17Sn4", "space_group": "F-43m", "share_of_atoms": 0.196, "formation_energy_eV_per_atom": -0.391, "structure_is_from": "the Materials Project"}], "energy_above_that_mixture_meV_per_atom": -78}, "notes_on_the_results": {"notes": ["The formation energy is relative to bcc Li, hcp Y (ferromagnetic in r²SCAN, unlike the real metal; the moments lower that metal by about 40 meV per Y atom) and grey Sn.", "Another structure of this formula, one from the Materials Project in space group P6_3mc, lies 4 meV per atom above the crystal, which counts as a tie, and has nearly the same volume.", "The relaxed crystal is itself among the listed phases, one from our own calculations.", "No lower state came from starting with parallel spins.", "Its electrons could fill whole bands, but these overlap the next by at least 0.87 eV."]}, "run_times": {"relaxation_and_ground_state": ["The learned potential PET-MAD, first guess at the structure, which DFT may not use (12 atoms): 16 s on 4 vCPUs (AMD EPYC).", "r²SCAN single point, 4 runs (12 atoms): from 15 s (128 k-points, light settings) to 36 s (128 k-points, spin-polarised, light settings) on 4 vCPUs (Intel Xeon), summing to 1.8 min.", "r²SCAN single point (12 atoms, 320 k-points): 10 s on 16 vCPUs (Intel Xeon).", "r²SCAN relaxation (12 atoms, 144 k-points, 5 steps): 13 s on 16 vCPUs (Intel Xeon).", "r²SCAN single point with band energies (12 atoms, 168 k-points, bands at 170 k-points): 28 s on 16 vCPUs (Intel Xeon).", "r²SCAN single point with density of states (12 atoms, 72 k-points, 576-point k-mesh for the density of states): 8 s on 16 vCPUs (Intel Xeon).", "r²SCAN+SOC single point with density of states (12 atoms, 72 k-points, 576-point k-mesh for the density of states): 23 s on 16 vCPUs (Intel Xeon).", "Together these used 30 vCPU-minutes."]}}